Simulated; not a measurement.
{"formula": "Ni9Cu2Zn", "space_group": "P4/mmm", "property": "orbital make-up of the electronic states", "method": {"name": "r²SCAN, with Löwdin's projections of the states", "program": "our DFT code", "known_error": "In our tests on 61 crystals, our DFT code and VASP agreed within 0.05 eV on a centre and 1 point on a share nine times in ten, but another choice of orbitals often changes a share by 10 to 60% of itself, and typically moves a centre by 0.1 eV, or by 0.3 for an early metal's d and 0.7 for a metal's p."}, "notes": ["Our DFT code projects the states on free atoms' orbitals, made orthogonal by Löwdin's method, and our own script averages over energy, so counts and shares are approximate.", "A shell's centre is the mean energy of the middle 80% of its filled states, over all its element's atoms, and its marks are the means around their 10% and 90% points. Its count includes its share of the bonds, so a formally empty shell has one too.", "In our tests against measurement (in arXiv:1505.05245 and arXiv:2007.11150), r²SCAN put the d states of Zn and Cd 1.6 to 3.2 eV too high.", "Energies are from the Fermi level, and states are counted down to −12 eV, or −17 for Zn 3d. A shell may have gaps between its marks, so its centre is a mean and needn't be a level. Weight in a distant band can pull a mark far out, and the centre too.", "Densities of states are of both spins, and are converged to about 5%, except beside narrow peaks and in dips. Those at the Fermi level are averaged over about 0.1 eV, so beside a steep edge they take in its tail.", "The rest of the states lies in shells that aren't named, such as most elements' outer s, or in no orbital, as between the atoms. Most metals' empty p shells aren't projected on, so their neighbours' counts and shares take in part of that weight.", "The remaining notes are on the crystal's structure and ground state.", "r²SCAN can give a metal moments that are too large, or that the real one lacks, and can choose the wrong order."], "values": {"filled_shells": {"Ni 3d": {"electrons_per_atom": 8.9, "centre_eV": -1.93, "lower_mark_eV": -4.0, "upper_mark_eV": -0.5}, "Cu 3d": {"electrons_per_atom": 9.7, "centre_eV": -3.14, "lower_mark_eV": -4.5, "upper_mark_eV": -1.3}, "Zn 3d": {"electrons_per_atom": 10.0, "centre_eV": -7.35, "lower_mark_eV": -7.6, "upper_mark_eV": -6.6}}, "states_at_the_fermi_level_per_eV_per_atom": 0.78, "mean_states_per_eV_per_atom_in_ranges_from_the_fermi_level": {"−1.5 to 0 eV": 2.07, "−0.3 to 0 eV": 1.02, "0 to 0.3 eV": 0.69, "0 to 1.5 eV": 0.5}, "shares_at_the_fermi_level_percent": {"Ni 3d": 79, "Cu 3d": 6, "the rest": 15}, "states_at_the_fermi_level_per_eV_per_atom_of_its_element": {"Ni 3d": 0.82, "Cu 3d": 0.26, "Zn 3d": 0.02}}, "structure": {"cell": {"a": 3.508, "c": 10.52}, "sites": [["Ni", "1a", 0, 0, 0], ["Ni", "2e", 0, 0.5, 0.5], ["Ni", "2g", 0, 0, 0.3343], ["Ni", "4i", 0, 0.5, 0.1691], ["Cu", "2h", 0.5, 0.5, 0.3345], ["Zn", "1c", 0.5, 0.5, 0]], "relaxed_in": "r²SCAN", "starting_structure": "a calculated one from the Alexandria database"}, "ground_state": {"method": "r²SCAN", "program": "our DFT code", "energy_above_hull_meV_per_atom": 44, "magnetic_order": "ferromagnetic"}, "notes_on_the_results": {"notes": ["Within 1.5 eV of the Fermi level the density of states, per eV and atom and averaged over about 0.1 eV, is highest (2.94) at −0.90 eV. Within 1.5 eV of the Fermi level it is lowest (0.23) at +1.45 eV."]}, "run_times": {"this_property": ["Our DFT code, r²SCAN single point with density of states (12 atoms, 400 k-points, 2,527-point k-mesh for the density of states, spin-polarised): 33 s on 16 vCPUs (AMD EPYC)."]}}